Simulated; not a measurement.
{"formula": "NaTlBr3", "space_group": "C2/c", "property": "relaxed structure and formation energy", "method": {"name": "r²SCAN+rVV10", "program": "our DFT code"}, "notes": ["A learned potential took the relaxation's first steps, and DFT finished it. No distortion of lower symmetry was looked for, except any that an order of spins or orbitals brings, so the crystal may be unstable against one.", "The values with spin–orbit coupling rest on a further run, with no atom moved. All the others leave it out. In our tests on six compounds, our DFT code and VASP differed by 0.01 eV per atom on average in the coupling's effect on the formation energy.", "The hull is built from a list of measured and predicted phases of these elements, in the same method. Most of those were relaxed by a learned potential and then loosely by DFT, which in a few left the potential's cell as it was.", "Without spin–orbit coupling, which lowers free atoms of Tl, Pb, Bi and Po, the cohesive energy is too high.", "A label such as Tl1 counts that element's sites, in the structure's order.", "The formation energy is relative to bcc Na, hcp Tl and solid Br₂.", "The gap of a halide in r²SCAN+rVV10 is typically 25 to 35% too narrow, by our tests."], "structure": {"cell": {"a": 14.048, "b": 8.057, "c": 12.368, "beta": 115.69}, "sites": [["Na", "8f", 0.1386, 0.0834, 0.6357], ["Tl", "4c", 0.25, 0.25, 0], ["Tl", "4e", 0, 0.3171, 0.25], ["Br", "8f", 0.0595, 0.252, 0.0281], ["Br", "8f", 0.1604, 0.3888, 0.7776], ["Br", "8f", 0.186, 0.0592, 0.4001]], "relaxed_in": "r²SCAN+rVV10", "before_relaxation": {"source": "a calculated one from the Alexandria database", "space_group": "C2/c", "cell": {"a": 14.351, "b": 8.242, "c": 12.803, "beta": 115.78}, "sites": [["Na", "8f", 0.1365, 0.087, 0.644], ["Tl", "4c", 0.25, 0.25, 0], ["Tl", "4e", 0, 0.3067, 0.25], ["Br", "8f", 0.0603, 0.2392, 0.0301], ["Br", "8f", 0.1607, 0.3981, 0.7852], ["Br", "8f", 0.1879, 0.051, 0.3922]]}}, "values": {"formation_energy_eV_per_atom": -1.096, "energy_above_hull_meV_per_atom": 53, "cohesive_energy_eV_per_atom": 2.68, "band_gap_eV": 1.54, "gap_is_direct": false, "least_direct_gap_eV": 1.61, "density_g_per_cm3": 4.92, "volume_Å3_per_atom": 31.54, "magnetic_order": "none", "formation_energy_with_spin_orbit_eV_per_atom": -1.071, "band_gap_with_spin_orbit_eV": 1.52, "least_direct_gap_with_spin_orbit_eV": 1.59, "dimensions_of_bonding": 3, "is_polar": false, "nearest_neighbours_Å": {"Tl–Br": 2.72, "Na–Br": 2.96}, "neighbours": {"Na": "6 Br at 2.96 to 3.26 Å", "Tl1": "6 Br (2 at 2.72, 2 at 2.75 and 2 at 2.84 Å) [TlBr₆ octahedron, angles 85 to 95°]", "Tl2": "6 Br (2 at 3.18, 2 at 3.22 and 2 at 3.24 Å)", "Br1": "2 Tl at 2.84 and 3.24 Å and 2 Na at 2.97 and 3.00 Å", "Br2": "2 Tl at 2.72 and 3.18 Å and 2 Na at 2.96 and 2.99 Å", "Br3": "2 Tl at 2.75 and 3.22 Å and 2 Na at 3.25 and 3.26 Å"}, "shortest_distances_of_other_pairs_Å": {"Na–Tl": 3.84}, "lowest_mixture_of_other_formulas": [{"formula": "NaBr", "space_group": "Fm-3m", "share_of_atoms": 0.4, "formation_energy_eV_per_atom": -1.8, "structure_is_from": "the Materials Project"}, {"formula": "Tl2Br3", "space_group": "C2/c", "share_of_atoms": 0.333, "formation_energy_eV_per_atom": -0.826, "structure_is_from": "the Materials Project"}, {"formula": "TlBr3", "space_group": "C2/m", "share_of_atoms": 0.267, "formation_energy_eV_per_atom": -0.577, "structure_is_by_analogy": true}], "energy_above_that_mixture_meV_per_atom": 53}, "notes_on_the_results": {"notes": ["Through its 6 Br, Na shares a face with 1 Tl, edges with 1 Na and 3 Tl, and corners with 4 Na (Na–Br–Na 119 to 152°) and 3 Tl. Through its 6 Br, Tl1 shares faces with 2 Na, edges with 2 Na, and corners with 2 Na and 6 Tl (Tl–Br–Tl 114 to 150°). Through its 6 Br, Tl2 shares edges with 4 Na, and corners with 4 Na and 6 Tl (Tl–Br–Tl 114 to 150°).", "Another structure of this formula, one built by analogy with a form of CsTlBr₃, in space group P4mm, lies 113 meV per atom above the crystal.", "No moments survive from a start with parallel spins.", "The band gap is indirect, from a point near k = (0.03, 0.56, 0) to Γ. The least direct gap lies at a point near k = (0, 0.51, 0). Here k is in the reciprocal axes of the conventional cell."], "on_the_method": {"known_error": "On compounds with a large volume per atom in our tests, it missed measured formation enthalpies by 0.06 eV per atom and volumes by 1.7% on average. Its competing phases and elements may have used any of our builds. Put on one zero, their energies agreed within 0.13 meV per atom in nine of ten, but about one magnetic run in fifty ended in another state."}}, "run_times": {"relaxation_and_ground_state": ["The learned potential PET-MAD, first guess at the structure, which DFT may not use (20 atoms): 22 s on 4 vCPUs (Intel Xeon).", "Our DFT code, r²SCAN+rVV10 single point (20 atoms, 15 k-points, spin-polarised): 6 s on 16 vCPUs (AMD EPYC).", "Our DFT code, r²SCAN+rVV10 single point (20 atoms, 15 k-points): 33 s on 4 vCPUs (Intel Xeon).", "Our DFT code, r²SCAN+rVV10 relaxation, 2 runs (20 atoms): 15 s (72 k-points, 2 steps) and 17 s (15 k-points, 12 steps) on 16 vCPUs (Intel Xeon).", "Our DFT code, r²SCAN+rVV10 single point with band energies, 3 runs (20 atoms, 15 k-points): from 14 s (bands at 30 k-points) to 28 s (bands at 59 k-points) on 16 vCPUs (Intel Xeon), summing to 66 s.", "Our DFT code, r²SCAN+rVV10+SOC single point with band energies (20 atoms, 15 k-points, bands at 13 k-points): 21 s on 16 vCPUs (Intel Xeon).", "Together these used 37 vCPU-minutes."]}}